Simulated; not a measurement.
{"formula": "K3CuF6", "space_group": "P2_1/c", "property": "refractive index and optical absorption", "method": {"name": "r²SCAN by independent particles, moved to HSE06's gap, without excitons, local fields, phonons or spin–orbit coupling", "program": "dft", "known_error": "We have no test on magnets, and in our tests on 54 other crystals with direct gaps over 1.2 eV, it missed the refractive index measured below the gap by 3% on average."}, "notes": ["In a magnet one shift for all transitions is crude, and those within an ion's own shell, which colour many such crystals, are missing.", "The onsets share the error of HSE06's gap. In our tests on 44 magnetic insulators of 3d metals, HSE06 missed the measured gap, mostly an edge of absorption, by 0.7 eV on average, and was usually too wide.", "The remaining notes are on the crystal's structure and ground state.", "r²SCAN can choose the wrong magnetic order, or give one to a crystal that really has none."], "caution": "The crystal's structure or ground state is in some doubt; see the notes after the results.", "structure": {"cell": {"a": 6.022, "b": 6.182, "c": 10.437, "beta": 124.78}, "sites": [["K", "2a", 0, 0, 0], ["K", "4e", 0.2633, 0.048, 0.7503], ["Cu", "2d", 0.5, 0, 0.5], ["F", "4e", 0.2054, 0.0303, 0.2888], ["F", "4e", 0.2855, 0.6736, 0.0392], ["F", "4e", 0.3839, 0.248, 0.0507]], "relaxed_in": "r²SCAN", "starting_structure": "a calculated one from the Alexandria database"}, "values": {"refractive_index_at_long_wavelengths": 1.48, "electronic_permittivity": 2.19, "refractive_index_at_589_nm": 1.5, "birefringence_at_long_wavelengths": 0.004, "birefringence_at_589_nm": 0.004, "abbe_number": 32, "onset_of_direct_absorption_at_1_per_μm_eV": 4.38, "onset_above_band_gap_eV": 0.01, "onset_of_direct_absorption_at_10_per_μm_eV": 4.42, "direct_absorption_at_589_nm_per_μm": 0, "efficiency_of_an_ideal_solar_cell_0.5_μm_thick_by_direct_absorption_percent": 0.0}, "ground_state": {"method": "r²SCAN", "program": "dft", "energy_above_hull_meV_per_atom": 0, "magnetic_order": "antiferromagnetic", "kind_of_order_is_decided_in_this_method": false}, "notes_on_the_results": {"notes": ["Every transition is moved up by 2.04 eV, which makes the least direct gap 4.38 eV, as in HSE06. That is also its band gap, to within 0.02 eV.", "The transition across r²SCAN's least direct gap is forbidden or nearly so: its Kane energy 2|p|²/m is under 0.01 eV. The first transition at that point whose mean Kane energy is 1 eV or more lies 2.37 eV higher. But absorption is strong just above that gap, so the transition across the least direct gap doesn't describe the edge.", "Up to 11 eV, the mean ε₂, smoothed by 0.1 eV, has peaks of 3.7 at 5.4 eV and 6.7 at 6.8 eV.", "The remaining notes are on the crystal's structure and ground state.", "The magnetic order is undecided, since the lowest states are too close to rank with confidence.", "The gap depends on the order: in r²SCAN and on the same k-points, another state, with a net moment of 2.0 μB per formula unit, has a gap that is 0.13 eV narrower.", "Without a U, the gap in r²SCAN of a compound with moments on an open d shell can be several times too narrow."]}, "run_times": {"this_property": ["HSE06 single point with band energies (40 atoms, 12 k-points, bands at 7 k-points, spin-polarised): 2.2 min on 32 vCPUs (Intel Xeon).", "r²SCAN single point with independent-particle optics (40 atoms, 54 k-points, 307 bands, k·p interpolation between the k-points, spin-polarised): 3.5 min on 16 vCPUs (Intel Xeon).", "r²SCAN single point with independent-particle optics (40 atoms, 54 k-points, 1 k-point for the optics, 59 empty bands, spin-polarised): 77 s on 16 vCPUs (Intel Xeon).", "Together these used 2.4 vCPU-hours."]}}